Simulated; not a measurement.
{"formula": "Cu2MgO4", "space_group": "I4_1/amd", "property": "Bader charges", "method": {"name": "r²SCAN, with Bader's analysis of the density", "program": "our DFT code", "known_error": "In our tests on over 100 crystals, our DFT code's and VASP's mean charges of an element differed by 0.01 e in the median, and by about 0.3 e at most, in perchlorates, where our DFT code's match a calculation with all the electrons."}, "notes": ["A Bader charge is not an oxidation state: in a salt it's usually smaller, and in an alloy it also counts how the atoms share the space.", "Our own script averages the atoms' charges, and gives any maximum of the density on a bond between two like atoms of a non-metal or metalloid to those atoms.", "The remaining notes are on the crystal's structure and ground state.", "In our tests on oxides and fluorides of Cu or Ag that is beyond divalent, the gap in r²SCAN was typically 45 to 65% narrower than HSE06's, which may itself be too wide."], "caution": "The crystal's structure or ground state is in some doubt; see the notes after the results.", "values": {"mean_charges_e": {"Cu": 1.33, "Mg": 1.76, "O": -1.11}, "mean_basin_volumes_Å3": {"Cu": 8.9, "Mg": 5.4, "O": 13.9}}, "structure": {"origin_choice": 2, "cell": {"a": 5.409, "c": 10.755}, "sites": [["Cu", "8c", 0, 0, 0], ["Mg", "4b", 0, 0.25, 0.375], ["O", "16h", 0, 0.0241, 0.7466]], "relaxed_in": "r²SCAN", "starting_structure": "a calculated one from the Materials Project"}, "ground_state": {"method": "r²SCAN", "program": "our DFT code", "energy_above_hull_meV_per_atom": 46, "magnetic_order": "none"}, "notes_on_the_results": {"notes": ["The remaining notes are on the crystal's structure and ground state.", "Another structure of this formula, one from the Materials Project in space group I4_1/a, lies 35 meV per atom below the crystal."]}, "run_times": {"this_property": ["Our DFT code, r²SCAN single point with Bader charges (14 atoms, 245 k-points): 15 s on 4 vCPUs (AMD EPYC)."]}}